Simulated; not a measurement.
{"formula": "Ru2Si", "space_group": "I4/mmm", "property": "Bader charges", "method": {"name": "r²SCAN, with Bader's analysis of the density", "program": "our DFT code", "known_error": "In our tests on over 100 crystals, our DFT code's and VASP's mean charges of an element differed by 0.01 e in the median, and by about 0.3 e at most, in perchlorates, where our DFT code's match a calculation with all the electrons."}, "notes": ["A Bader charge is not an oxidation state: in a salt it's usually smaller, and in an alloy it also counts how the atoms share the space.", "Our own script averages the atoms' charges, and gives any maximum of the density on a bond between two like atoms of a non-metal or metalloid to those atoms.", "Electrons between the atoms, as in an electride, count as an atom's unless the density has a maximum there."], "caution": "The crystal's structure or ground state is in some doubt; see the notes after the results.", "values": {"mean_charges_e": {"Ru": -0.47, "Si": 0.93}, "mean_basin_volumes_Å3": {"Ru": 14.9, "Si": 8.8}}, "structure": {"cell": {"a": 2.866, "c": 9.383}, "sites": [["Ru", "4e", 0, 0, 0.3507], ["Si", "2a", 0, 0, 0]], "relaxed_in": "r²SCAN", "starting_structure": "a calculated one from the Alexandria database"}, "ground_state": {"method": "r²SCAN", "program": "our DFT code", "energy_above_hull_meV_per_atom": 69, "magnetic_order": "none"}, "notes_on_the_results": {"notes": ["The remaining notes are on the crystal's structure and ground state.", "Another structure of this formula, one from the Materials Project in space group Pnma, lies 29 meV per atom below the crystal."]}, "run_times": {"this_property": ["Our DFT code, r²SCAN single point with Bader charges (3 atoms, 6,561 k-points): 19 s on 4 vCPUs (Intel Xeon)."]}}